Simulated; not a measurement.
{"formula": "Tl2HgNpBr8", "space_group": "P2/m", "property": "electric field gradients and quadrupole couplings", "method": {"name": "r²SCAN+U (U = 1 eV on Np)", "program": "dft", "known_error": "These runs use the DFT code's usual PAW data, as the ground state did."}, "notes": ["The gradients are for atoms at rest. Vzz is the tensor's principal value of largest size. A coupling is the size of eQVzz/h, for the isotope's tabulated quadrupole moment Q (Stone, IAEA, INDC(NDS)-0833, 2021). A site's number counts its element's sites in the structure's order.", "Spin–orbit coupling is left out, which can move the gradients at and beside Tl, Hg and Np. In our tests it moved some heavy elements' by next to nothing, and Bi's in Bi₂Se₃ by over half.", "We haven't compared a gradient at Tl and Hg with measurement, so the known error doesn't cover it.", "The gradients are those of the magnetic state, whose order, uneven filling of the orbitals or slight distortion can give a site a gradient or an asymmetry that the structure's symmetry forbids. Where it makes a site's atoms differ, the largest is given. An NQR line leaves out the hyperfine field of that order, which would split it.", "The remaining notes are on the crystal's structure and ground state.", "The ground state's moments on neptunium are the spins alone, without the orbital moments that spin–orbit coupling brings. The real moments on neptunium, and their order, may be quite different, or they may vanish.", "r²SCAN+U can choose the wrong magnetic order, or give one to a crystal that really has none."], "caution": "The crystal's structure or ground state is in some doubt; see the notes after the results.", "structure": {"cell": {"a": 6.965, "b": 9.418, "c": 7.095, "beta": 94.05}, "sites": [["Tl", "2i", 0, 0.2483, 0], ["Hg", "1g", 0.5, 0, 0.5], ["Np", "1h", 0.5, 0.5, 0.5], ["Br", "2m", 0.3068, 0, 0.1962], ["Br", "2n", 0.2766, 0.5, 0.1579], ["Br", "4o", 0.2688, 0.2878, 0.6332]], "relaxed_in": "r²SCAN+U (U = 1 eV on Np)", "starting_structure": "a calculated one from the Alexandria database"}, "values": {"sites": {"Tl": {"Vzz_1e21_V_per_m2": 2.67, "asymmetry": 0.15}, "Hg": {"Vzz_1e21_V_per_m2": -49.8, "asymmetry": 0.17, "Vzz_axis": "towards a neighbouring Br", "isotope": "201Hg", "quadrupole_coupling_size_MHz": 466, "highest_NQR_line_MHz": 234}, "Np": {"Vzz_1e21_V_per_m2": null}, "Br1": {"Vzz_1e21_V_per_m2": 51.1, "asymmetry": 0.07, "isotope": "79Br", "quadrupole_coupling_size_MHz": 381, "highest_NQR_line_MHz": 191}, "Br2": {"Vzz_1e21_V_per_m2": 13.1, "asymmetry": 0.7, "isotope": "79Br", "quadrupole_coupling_size_MHz": 97.8, "highest_NQR_line_MHz": 52.8}, "Br3": {"Vzz_1e21_V_per_m2": 12.2, "asymmetry": 0.79, "isotope": "79Br", "quadrupole_coupling_size_MHz": 90.9, "highest_NQR_line_MHz": 49.9}}}, "ground_state": {"method": "r²SCAN+U", "program": "dft", "energy_above_hull_meV_per_atom": 45, "magnetic_order": "ferromagnetic", "kind_of_order_is_decided_in_this_method": false}, "notes_on_the_results": {"notes": ["In 10²¹ V/m², Vzz comes out as −4.76 (asymmetry 0.44) at Np. That isn't given as a value, since the f shell may be partly filled, and this calculation can't be relied on for which of its orbitals are filled.", "The remaining notes are on the crystal's structure and ground state.", "The magnetic order is undecided, since the lowest states are too close to rank with confidence.", "The electrons with a U may settle in several states, and this is the lowest that a search found in this cell."]}, "run_times": {"this_property": ["r²SCAN+U single point with electric field gradients (12 atoms, 112 k-points, spin-polarised): 3.5 min on 4 vCPUs (Intel Xeon)."]}}